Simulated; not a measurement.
{"formula": "Ca3Cu2Zn2As4", "space_group": "P-3m1", "property": "surface energy and band edges", "of": {"face": "(1 0 -1 1)", "termination": "Ca (out of CaAs), with Cu at 0.71 Å, As (out of CaAs) at 1.59 Å and As at 1.87 Å beneath it as cut"}, "method": {"name": "r²SCAN on a slab, with HSE06 for the band edges that are marked so", "program": "dft", "known_error": "In our tests on ten faces, ionisation energies were on average 0.4 eV off in HSE06 and 0.8 in r²SCAN, and up to 1.1 and 1.7 too low (MgO), and seven faces' affinities 0.3 and 0.4 eV off on average, and up to 0.9 and 1.2; the surface energy is untested."}, "notes": ["The band edges given are the crystal's own.", "The surface stress is rough: in our test on one face of a metal, it went from 0.8 to 1.9 N/m with the mesh and the thickness.", "The cut isn't flat, but goes round some atoms.", "The slab is bare and stoichiometric. A learned potential (PET-OMat) chose its cut and starting positions, from which r²SCAN relaxed it, with its middle held. A reconstruction may have been missed."], "caution": "Some of these results are doubtful; see the notes after them.", "values": {"surface_energy_J_per_m2": 1.02, "ionisation_energy_eV": 2.36, "electron_affinity_eV": 2.15, "ionisation_energy_hse06_eV": 2.37, "electron_affinity_hse06_eV": 1.7, "work_function_eV": 2.78, "gap_at_face_eV": 0.0, "tensile_surface_stress_averaged_over_directions_N_per_m": -0.3, "outer_atoms_move_out_from_slab_middle_A": {"Ca": -0.38}}, "structure": {"cell": {"a": 4.155, "c": 14.911}, "sites": [["Ca", "1a", 0, 0, 0], ["Ca", "2c", 0, 0, 0.2661], ["Cu", "2d", "1/3", "2/3", 0.1347], ["Zn", "2d", "1/3", "2/3", 0.5616], ["As", "2d", "1/3", "2/3", 0.3876], ["As", "2d", "1/3", "2/3", 0.8669]], "relaxed_in": "r²SCAN", "starting_structure": "a calculated one from the Open Quantum Materials Database", "slab": {"atoms": 55, "thickness_A": 17.5, "surface_cell": {"a": 4.15, "b": 15.48, "gamma": 82.3}}}, "ground_state": {"method": "r²SCAN", "program": "dft", "energy_above_hull_meV_per_atom": 0, "magnetic_order": "none"}, "notes_on_the_results": {"notes": ["The face has states of its own at the Fermi level. Moments or a larger reconstruction could open a gap and lower the energy.", "In the slab's middle the Fermi level lies 0.4 eV under the crystal's gap. In a thick crystal, charge would pass between the face and the inside and bend the bands, so the ionisation energy and the affinity may be too low by about as much.", "HSE06 was run on a mesh that is coarse for a slab with no gap, so its band edges are less sure.", "The cut breaks 12.6 Ca–As (3.01 to 3.11 Å), 3.1 Cu–As (2.40 Å) and 3.1 Zn–As (2.52 Å) bonds per nm², besides 3.1 Ca–Cu (3.10 Å) and 1.6 Zn–Zn (3.02 Å) contacts, for the two new faces together.", "The remaining notes are on the crystal's structure and ground state.", "In r²SCAN, a gap as narrow as this crystal's is often half the real one, or less."]}, "run_times": {"this_property": ["The learned potential PET-OMat, first guess at the structure, which DFT may not use (11 atoms): 7 s on 4 vCPUs (AMD EPYC).", "The learned potential PET-OMat, screening and relaxations of candidate slabs, 3 runs (at most 128 atoms): from 47 s (1 face) to 5.1 min (13 faces) on 16 vCPUs, summing to 7.3 min.", "r²SCAN relaxation in a fixed cell (11 atoms, 36 k-points, cell with vacuum, 3 steps): 15 s on 4 vCPUs (AMD EPYC).", "r²SCAN relaxation in a fixed cell, 6 runs (cell with vacuum): from 10 s (22 atoms, 36 k-points, 2 steps) to 3.0 min (55 atoms, 27 k-points, 6 steps) on 16 vCPUs (AMD EPYC), summing to 8.2 min.", "r²SCAN single point, 6 runs: from 7 s (11 atoms, 16 k-points, cell with vacuum) to 45 s (44 atoms, 4 k-points, cell with vacuum) on 4 vCPUs (AMD EPYC), summing to 1.9 min.", "r²SCAN single point, 6 runs: from 21 s (33 atoms, 10 k-points, cell with vacuum) to 3.1 min (55 atoms, 52 k-points, cell with vacuum) on 16 vCPUs (AMD EPYC), summing to 8.0 min.", "r²SCAN single point with band energies, 2 runs (cell with vacuum): 14 s (22 atoms, 49 k-points, bands at 16 k-points) and 1.8 min (66 atoms, 14 k-points, bands at 14 k-points) on 16 vCPUs (AMD EPYC).", "r²SCAN single point with band energies (11 atoms, 98 k-points, bands at 1 k-point): 10 s on 4 vCPUs (AMD EPYC).", "HSE06 single point with band energies (11 atoms, 98 k-points, bands at 1 k-point): 33 s on 16 vCPUs (AMD EPYC).", "HSE06 single point with band energies, 2 runs (11 atoms, 98 k-points): 32 s (bands at 1 k-point) and 46 s (bands at 4 k-points) on 16 vCPUs (AMD EPYC).", "HSE06 single point, 3 runs (cell with vacuum): from 15 s (11 atoms, 16 k-points) to 3.2 min (33 atoms, 10 k-points) on 16 vCPUs (AMD EPYC), summing to 6.0 min.", "Together these used 9.1 vCPU-hours.", "These runs were for 3 cuts of its faces together."]}}